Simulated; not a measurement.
{"formula": "CaGe2Br6", "space_group": "C2/m", "property": "Bader charges", "method": {"name": "r²SCAN+rVV10, with Bader's analysis of the density", "program": "our DFT code", "known_error": "In our tests on over 100 crystals, our DFT code's and VASP's mean charges of an element differed by 0.01 e in the median, and by about 0.3 e at most, in perchlorates, where our DFT code's match a calculation with all the electrons."}, "notes": ["Sites are numbered by element in the order of the structure's list, and are given only where an element's atoms differ by 0.05 e or more.", "A Bader charge is not an oxidation state: in a salt it's usually smaller, and in an alloy it also counts how the atoms share the space.", "Our own script averages the atoms' charges, and gives any maximum of the density on a bond between two like atoms of a non-metal or metalloid to those atoms.", "The remaining notes are on the crystal's structure and ground state.", "The gap of a halide in r²SCAN+rVV10 is typically 25 to 35% too narrow, by our tests."], "values": {"mean_charges_e": {"Ca": 1.54, "Ge": 1.0, "Br": -0.59}, "charges_of_unlike_sites_e": {"Br1": -0.59, "Br2": -0.5, "Br3": -0.68}, "mean_basin_volumes_Å3": {"Ca": 13.5, "Ge": 17.7, "Br": 36.9}}, "structure": {"cell": {"a": 14.437, "b": 4.066, "c": 9.454, "beta": 102.4}, "sites": [["Ca", "2a", 0, 0, 0], ["Ge", "4i", 0.3312, 0, 0.6629], ["Br", "4i", 0.0309, 0, 0.3123], ["Br", "4i", 0.3074, 0, 0.3603], ["Br", "4i", 0.3569, 0, 0.9668]], "relaxed_in": "r²SCAN+rVV10", "starting_structure": "a calculated one from the Alexandria database"}, "ground_state": {"method": "r²SCAN+rVV10", "program": "our DFT code", "energy_above_hull_meV_per_atom": 12, "magnetic_order": "none"}, "run_times": {"this_property": ["Our DFT code, r²SCAN+rVV10 single point with Bader charges (9 atoms, 144 k-points): 49 s on 4 vCPUs (Intel Xeon)."]}}